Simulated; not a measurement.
{"formula": "Ru2VSi", "space_group": "Fm-3m", "property": "relaxed structure and ground state", "method": {"name": "LAK", "program": "VASP 6.6.1", "in_general": "The crystal is relaxed with density functional theory in VASP, a plane-wave PAW code, using LAK, a meta-GGA functional, with spin. DFT starts from a learned potential's guess (PET-MAD or PET-OMat) where that lies near the starting structure, and from the starting structure too where the guess goes far. A few collinear magnetic orders are tried wherever a moment survives, and the relaxation keeps the starting symmetry unless such an order lowers it. All this is at 0 K, for perfectly ordered crystals, without zero-point energy, spin–orbit coupling, a Hubbard U or long-range dispersion forces. VASP gives the energies, forces and stresses, and our own optimiser moves the atoms and the cell, with the stress corrected for the finite cutoff."}, "structure": {"cell": {"a": 5.959}, "sites": [["Ru", "8c", 0.25, 0.25, 0.25], ["V", "4a", 0, 0, 0], ["Si", "4b", 0.5, 0.5, 0.5]], "relaxed_in": "LAK", "starting_structure": "a calculated one from the Materials Project", "before_relaxation": {"space_group": "Fm-3m", "cell": {"a": 5.907}, "sites": [["Ru", "8c", 0.25, 0.25, 0.25], ["V", "4a", 0, 0, 0], ["Si", "4b", 0.5, 0.5, 0.5]]}}, "values": {"volume_Å3_per_atom": 13.22, "density_g_per_cm3": 8.83, "formation_energy_eV_per_atom": -0.646, "band_gap_eV": 0.0, "magnetic_order": "antiferromagnetic", "net_spin_moment_μB_per_formula_unit": 0.0, "largest_atomic_spin_moment_μB": 0.99}, "notes_on_the_results": {"notes": ["Relaxed Ru₂VSi: space group Fm-3m, 4 atoms in the primitive cell, 13.22 Å³ per atom, 8.83 g/cm³", "Neighbours: Ru has 4 Si at 2.58 Å, 4 V at 2.58 Å and 6 Ru at 2.98 Å. V has 8 Ru at 2.58 Å and 6 Si at 2.98 Å. Si has 8 Ru at 2.58 Å and 6 V at 2.98 Å.", "Formation energy: −0.646 eV per atom, from hcp Ru (space group P6_3/mmc), bcc V (space group Im-3m, antiferromagnetic in LAK, unlike the real metal) and Si (space group Fd-3m).", "Magnetism: antiferromagnetic, with no net moment. Spins are opposed in 2/3 of the V–V pairs at 4.21 Å and in none at 5.96 Å. The spins form alternating (100) layers, 3.0 Å apart. The moments within atomic spheres, whose radii are about 0.4 of each atom's shortest bond and so grow with it, are V ±0.99 μB.", "This is the lowest state found from five collinear starts. On the structure relaxed from parallel spins, rougher runs with fewer k-points give the states these energies in meV per V, by the share of V–V pairs that are opposed: this order (2/3 at 4.21 Å and none at 5.95 Å), −40; 2/3 at 4.21 Å and 1/3 at 5.95 Å, −30; parallel, 0; half at 4.21 Å and all at 5.95 Å, +23. With each relaxed and with the full k-points, this state lies 37 meV per V below parallel spins. The list leaves out the state without moments, which lies at +199.", "Band gap (LAK): none, so it is a metal. The density of states at the Fermi level, averaged over about 0.1 eV, is 0.30 per eV per atom."]}, "run_times": {"this_calculation": ["The learned potential PET-OMat, first guess at the structure, which DFT may not use (4 atoms): 7 s on 4 vCPUs (Intel Xeon).", "VASP, LAK single point, 8 runs (light settings): from 44 s (4 atoms, 5×5×5 k-mesh, spin-polarised) to 27 min (16 atoms, 128 k-points, spin-polarised) on 4 vCPUs (AMD EPYC), summing to 47 min.", "VASP, LAK single point (8 atoms, 490 k-points, spin-polarised): 5.3 min on 16 vCPUs (Intel Xeon).", "The learned potential PET-OMat, finite-difference Hessian to precondition DFT's relaxation, 3 runs: from 10 s (4 atoms) to 11 s (8 atoms) on 4 vCPUs (Intel Xeon), summing to 32 s.", "VASP, LAK relaxation (4 atoms, 7×7×7 k-mesh, spin-polarised, 3 steps): 3.5 min on 4 vCPUs (AMD EPYC).", "VASP, LAK relaxation, 2 runs (spin-polarised): 2.8 min (4 atoms, 13×13×13 k-mesh, 3 steps) and 15 min (8 atoms, 490 k-points, 5 steps) on 16 vCPUs (Intel Xeon).", "VASP, LAK single point with band energies (8 atoms, 490 k-points, bands at 123 k-points, spin-polarised): 6.7 min on 16 vCPUs (Intel Xeon).", "Together these used 11 vCPU-hours."]}}